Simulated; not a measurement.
{"formula": "Ti3Ta3Pt2", "space_group": "Pmm2", "property": "electric field gradients and quadrupole couplings", "method": {"name": "r²SCAN", "program": "dft", "known_error": "These runs use the DFT code's usual PAW data, as the ground state did."}, "notes": ["The gradients are for atoms at rest. Vzz is the tensor's principal value of largest size. A coupling is the size of eQVzz/h, for the isotope's tabulated quadrupole moment Q (Stone, IAEA, INDC(NDS)-0833, 2021). A site's number counts its element's sites in the structure's order.", "Spin–orbit coupling is left out, which can move the gradients at and beside Ta and Pt. In our tests it moved some heavy elements' by next to nothing, and Bi's in Bi₂Se₃ by over half.", "The gradients are those of the magnetic state, whose order, uneven filling of the orbitals or slight distortion can give a site a gradient or an asymmetry that the structure's symmetry forbids. Where it makes a site's atoms differ, the largest is given. An NQR line leaves out the hyperfine field of that order, which would split it."], "caution": "Some of these results are doubtful; see the notes after them.", "structure": {"cell": {"a": 5.064, "b": 5.136, "c": 5.079}, "sites": [["Ti", "1a", 0, 0, 0], ["Ti", "2f", 0.2497, 0.5, 0.247], ["Ta", "1a", 0, 0, 0.5021], ["Ta", "2h", 0.5, 0.2495, 0.7519], ["Pt", "1b", 0, 0.5, 0.7485], ["Pt", "1c", 0.5, 0, 0.2485]], "relaxed_in": "r²SCAN", "starting_structure": "a calculated one from the Open Quantum Materials Database"}, "values": {"sites": {"Ti1": {"Vzz_1e21_V_per_m2": 1.25, "asymmetry": 0.96, "isotope": "49Ti", "quadrupole_coupling_size_MHz": 7.49, "highest_NQR_line_MHz": 1.44}, "Ti2": {"Vzz_1e21_V_per_m2": 2.85, "asymmetry": 0.32, "isotope": "49Ti", "quadrupole_coupling_size_MHz": 17.0, "highest_NQR_line_MHz": 3.61}, "Ta1": {"Vzz_1e21_V_per_m2": 25.0, "asymmetry": 0.25, "isotope": "181Ta", "quadrupole_coupling_size_MHz": 1914, "highest_NQR_line_MHz": 407}, "Ta2": {"Vzz_1e21_V_per_m2": 17.7, "asymmetry": 0.13, "isotope": "181Ta", "quadrupole_coupling_size_MHz": 1358, "highest_NQR_line_MHz": 290}, "Pt1": {"Vzz_1e21_V_per_m2": 6.06, "asymmetry": 0.02, "Vzz_axis": "along c"}, "Pt2": {"Vzz_1e21_V_per_m2": -6.76, "asymmetry": 0.08, "Vzz_axis": "along c"}}}, "ground_state": {"method": "r²SCAN", "program": "dft", "energy_above_hull_meV_per_atom": 0, "magnetic_order": "antiferromagnetic", "kind_of_order_is_decided_in_this_method": false}, "notes_on_the_results": {"notes": ["By Löwdin's projections in the DFT code, Pt1's d orbitals hold 8.76 electrons, and dxy + dx²−y² − (dxz + dyz)/2 − dz² is −0.03, with z along the axis of Vzz; Pt2's d orbitals hold 8.76 electrons, and dxy + dx²−y² − (dxz + dyz)/2 − dz² is +0.03, with z along the axis of Vzz. These counts move charge from anions to cations, so they compare only between sites with like neighbours, and to about 0.03 electron. A positive imbalance makes Vzz more positive, but uneven p orbitals, which aren't counted, often outweigh it.", "The gradient at Pt1 and Pt2 is what is left of large parts that cancel.", "At Ti1, Ti2, Ta1 and Ta2, a coarser mesh of k-points may change the gradient by up to a quarter, or by 0.04 × 10²¹ V/m² where it is small.", "We haven't compared a gradient at Pt1 and Pt2 with measurement, so the known error doesn't cover it.", "Where the asymmetry is near 1, Vzz's sign and axis say little.", "The remaining notes are on the crystal's structure and ground state.", "The magnetic order is undecided, since the lowest states are too close to rank with confidence. Only some starts reach its moments, and DFT often gives such a metal moments that the real one lacks, so this one's may not be real."]}, "run_times": {"this_property": ["r²SCAN single point with electric field gradients (16 atoms, 800 k-points, spin-polarised): 2.5 min on 16 vCPUs (Intel Xeon).", "r²SCAN single point with electric field gradients on a coarser k-mesh as a check (16 atoms, 350 k-points, spin-polarised): 4.0 min on 16 vCPUs (Intel Xeon).", "r²SCAN single point (16 atoms, 350 k-points, spin-polarised): 76 s on 16 vCPUs (AMD EPYC).", "Together these used 2.1 vCPU-hours."]}}